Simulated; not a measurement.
{"reaction": "[Rh(NH₃)₃(H₂O)₃]³⁺ + NH₃ ⇌ [Rh(NH₃)₄(H₂O)₂]³⁺ + H₂O", "what": "Binding of NH₃, to give Rh(III) with 4 × ammonia, at a net charge of +3", "ligand": {"name": "ammonia", "as_a_neutral_molecule": "NH₃", "SMILES_without_its_movable_protons,_and_with_its_donors_numbered": "[NH3:1]"}, "about": "An equilibrium in water at 25 °C and infinite dilution, of the sort that decides what wet etches, cleans and polishes dissolve and keep in solution. A complex here has one central atom, and is given in its lowest form found, with whatever number of bound waters that has. Ions and ligands are crossed to fill series, so many of these species would really precipitate, polymerise or react further, or form too slowly to be seen, and none of that is considered.", "series": ["Binding of NH₃, to give M(III) with 4 × ammonia, at a net charge of +3", "Binding of L, with a charge of 0, to give Rh(III) with 4 × L, at a net charge of +3", "Binding of NH₃, to give Rh(III) with n × ammonia, at a net charge of +3"], "method": {"solvent": "There are two models of the water, both inside a continuum. The fuller one gives each solute 12 explicit outer waters, beyond any that are bound to its centre. The other has no outer waters. The continuum has no hydrogen bonds, and hydrates small or highly charged ions too weakly, so without outer waters a reaction that neutralises charge is often too favourable by many powers of ten.", "structures": "The learned potential OrbMol-v2, with a cheap continuum and corrections from DFT, searched the number of bound waters, the donors, the protons' places, the shape and the conformation. The lowest forms were then relaxed in B3LYP-D4 by PySCF, in C-PCM water with SMD's radii, with def2-SVP on H to F, def2-TZVP on heavier atoms (less the main groups' f functions), and diffuse functions on N, chalcogens and halogens. They were ranked by their free energy in ωB97M-V, the main method, less 8 kJ/mol for each bound water, which is our estimate of its gain from outer waters. The lowest was given outer waters, as were any close second and any likely form with one or two more bound waters, which may last only among outer ones. The lowest of those was then taken, by that method and the potential's vibrations, or by DFT's own where those were in doubt. It's used in every method. The model with no outer waters uses the form from which that cluster was begun, which needn't be its own lowest. Except under its clusters, a species is described below as it is with no outer waters.", "outer_waters": "The learned potential searched about 250 arrangements of the outer waters on that form, and B3LYP-D4 relaxed the whole of the likeliest cluster in which the solute keeps its protons and ligands. Its vibrations are from one-sided differences of DFT's forces, less the potential's estimate of their anharmonic error. A solute X has the chemical potential of X(H₂O)₁₂, less that of (H₂O)₁₂ at a twelfth of the liquid's concentration. One minimum so stands for the liquid's many arrangements. Bound waters may come off as it relaxes, which leaves more than 12 outer ones, and those further ones are subtracted at water's own chemical potential. The solute's conformation isn't searched again among the waters, so it may keep an inner hydrogen bond that they would really open. A free ligand, or an ion with only water's ligands, usually has the mean of two or three independent searches. Any CCSD(T) value with outer waters is ωB97M-V's, plus what CCSD(T) changes in the reaction without them, in which each proton is for this counted as H₃O⁺ less H₂O. There is none if a species has another form among the waters.", "free_energies": "All methods share the terms for nuclear motion: a rigid rotor with B3LYP-D4's unscaled harmonic vibrations, from differences of its forces, with Grimme's free-rotor entropy for modes under about 100 cm⁻¹. Small imaginary wavenumbers, which waters' nearly free turns often give, count as real. The terms include the spin's multiplicity and the symmetry number, which for a complex and its clusters is that of its donors on the nearest ideal polyhedron, halved if it's chiral and its ligand isn't. A linear complex has the whole molecule's, if that is larger. Other forms, conformers and orbital degeneracy aren't counted. Solutes are at 1 mol/L, and water is the pure liquid.", "energies": "Final energies are single points by PySCF, in the def2-TZVPD basis with density fitting, in SMD's continuum of water at 25 °C, with SMD18's radii for Br and I and at least 2 Å for each metal. Elements past Kr have def2's scalar-relativistic core potentials, and there is no other relativity, no spin–orbit coupling and no counterpoise correction. The second continuum is C-PCM, with 1.2 times the van der Waals radii (1.32 Å for H, and at least 2.4 Å for metals) and no surface tensions. The values in a vacuum are on the same structures. There most ions with two or more negative charges don't bind their last electrons, which only the basis holds in. CCSD(T) is a composite estimate of its basis limit in a vacuum, with ωB97M-V's solvation energy added: Hartree–Fock in quadruple zeta, MP2's correlation extrapolated from triple and quadruple zeta (both by PySCF), and Psi4's DLPNO-CCSD(T) less its local MP2 in triple zeta, with its normal cut-offs, but for a tight one on pairs and looser ones on triples. The bases are jun-cc-pV(n+d)Z for H, B to F and Al to Cl, cc-pwCVnZ for the d block, and aug-cc-pwCVnZ less its highest diffuse shell for the heavier p block, with core potentials from Cu on. The d block's outer cores and the heavier p block's d shells are correlated, and other cores are frozen. On 14 small reactions of ours, the local approximation was 0.014 eV (0.6% of their mean size) from canonical CCSD(T) on average, and at most 0.04 eV (3%), and bound every complex a little too weakly.", "water": "With outer waters, a water molecule's chemical potential is the step from (H₂O)₁₂ to (H₂O)₁₃, by the means of about 16 searches of each. Without them, it's that of one molecule in the continuum, at 55.34 mol/L.", "properties": "Charges, spins and Wiberg's bond orders are of ωB97M-V's orbitals in SMD, in intrinsic atomic orbitals that are built on the free atoms' Hartree–Fock orbitals. The frontier levels are that calculation's too, where the lowest empty one is often a diffuse state, and the dipole is about the centre of mass.", "tests": "Of 464 species that were searched again with twice the starts, 13 came out over 14 kJ/mol lower with outer waters, which is 2.5 powers of ten in a constant, and 13 as much higher. The largest fall was 25 kJ/mol. Of 925 searches of outer waters on ions that had several, 1 ended over 25 kJ/mol above their middle one, or the lower of two. Such a stray is left out, but wouldn't be noticed in a complex with a ligand, which nearly always has only one. In 189 reactions with no outer waters, ωB97M-V/def2-QZVPPD was 2.9 kJ/mol from the main method on average (4.2% of their free energies' mean size). In 189 reactions with no outer waters, ωB97M-V by Psi4 was 0.9 kJ/mol from the main method on average (1.3% of their free energies' mean size).", "runs": "The runs below include those on rival forms, whose warnings needn't apply to the forms that are used."}, "results": [{"model": "with 12 outer waters", "equation": "[Rh(NH₃)₃(H₂O)₃]³⁺ + NH₃ ⇌ [Rh(NH₃)₄(H₂O)₂]³⁺ + H₂O", "known_error": "Against 553 binding constants that were measured, or follow from measured constants, ωB97M-V's values with 12 outer waters were 2.5 powers of ten off on average (50% of their mean size), with a mean error of +1.8. The other methods' average misses were: PBE0-D3(BJ) 3.3, r²SCAN-D4 2.9, CCSD(T) 2.5 (on 131). Between like-charged cases that differ only in the ion or the ligand, the 2741 changes were off by 67% of their measured mean size, and 92% of the 1754 of a power of ten or more had the right sign. Within one oxidation state, the 2708 changes were off by 67% of their measured mean size, and 92% of the 1736 of a power of ten or more had the right sign. The check of ωB97M-V, whose marks were 2 powers of ten, 50% and 85%, was missed. For the 270 with a ligand that we class, like this one, as binding by one donor, the mean error was +0.3, with a standard deviation of 1.9. For the 23 with this ligand, the mean error was +1.3, with a standard deviation of 1.1. Too few have this case's charges or this ion to give an error for those.", "scatter": "Independent searches of one solute's outer waters scatter by about 6 kJ/mol, which here is a standard deviation of about 1.5 in the value.", "log₁₀ K of binding": {"ωB97M-V": 10.2, "PBE0-D3(BJ)": 10.2, "r²SCAN-D4": 9.3, "CCSD(T)": 10.8}, "agreement": "The 4 methods agree in sign, and span 1.5, or 15% of ωB97M-V's value. They share the structures and the model of the water, whose errors aren't in that spread."}, {"model": "with no outer waters", "equation": "[Rh(NH₃)₃(H₂O)₃]³⁺ + NH₃ ⇌ [Rh(NH₃)₄(H₂O)₂]³⁺ + H₂O", "known_error": "Against 553 binding constants that were measured, or follow from measured constants, ωB97M-V's values with no outer waters were 9.3 powers of ten off on average (185% of their mean size), with a mean error of +9.3. The other methods' average misses were: PBE0-D3(BJ) 10.0, r²SCAN-D4 10.1, LC-ωPBE-D3(BJ) 10.4, CCSD(T) 9.1 (on 188). Between like-charged cases that differ only in the ion or the ligand, the 2741 changes were off by 121% of their measured mean size, and 93% of the 1754 of a power of ten or more had the right sign. Within one oxidation state, the 2708 changes were off by 120% of their measured mean size, and 93% of the 1736 of a power of ten or more had the right sign. The check of ωB97M-V, whose marks were 2 powers of ten, 50% and 85%, was missed. For the 270 with a ligand that we class, like this one, as binding by one donor, the mean error was +6.9, with a standard deviation of 5.1. For the 23 with this ligand, the mean error was +3.0, with a standard deviation of 1.5. Too few have this case's charges or this ion to give an error for those.", "log₁₀ K of binding": {"ωB97M-V": 11.0, "PBE0-D3(BJ)": 12.1, "r²SCAN-D4": 11.3, "LC-ωPBE-D3(BJ)": 12.1, "CCSD(T)": 11.6}, "agreement": "The 5 methods agree in sign, and span 1.1, or 10% of ωB97M-V's value. They share the structures and the model of the water, whose errors aren't in that spread.", "in_another_continuum": {"ωB97M-V in C-PCM": 12.0}}], "free_energy's_parts_kJ_per_mol": {"ωB97M-V energy in a vacuum": -92.6, "ωB97M-V SMD solvation": 20.5, "B3LYP-D4 nuclear motion, with spin and symmetry": 9.3, "total with no outer waters": -62.8, "ωB97M-V change to the model with outer waters": 4.8, "total with 12 outer waters": -58.0}, "species": [{"species": "[Rh(NH₃)₃(H₂O)₃]³⁺", "spin": "singlet", "spins_tried": ["singlet"], "coordination_number": 6, "shape": "octahedral", "opposite_each_other": ["H₂O and NH₃", "H₂O and NH₃", "H₂O and NH₃"], "bonds_to_the_centre": [{"donor": "NH₃", "B3LYP-D4_lengths_Å": [2.032, 2.033, 2.034], "ωB97M-V_bond_orders": [0.52, 0.52, 0.52]}, {"donor": "H₂O", "B3LYP-D4_lengths_Å": [2.104, 2.104, 2.106], "ωB97M-V_bond_orders": [0.27, 0.28, 0.27]}], "ωB97M-V_charges_e": {"Rh": 1.28, "NH₃, on average": 0.38, "H₂O, on average": 0.2}, "most_positive_proton": {"on": "O", "ωB97M-V_charge_e": 0.447, "B3LYP-D4_bond_length_Å": 0.974}, "ωB97M-V_levels_eV": {"highest filled": -11.462, "lowest empty": 0.094}, "ωB97M-V_dipole_D": 2.36, "ωB97M-V_SMD_solvation_energy_kJ_per_mol": -1905.3, "CCSD_T1_diagnostic": 0.0167, "B3LYP-D4_zero_point_energy_kJ_per_mol": 521.9, "symmetry_number": 3, "searched": {"relaxations by the learned potential": 176, "constitutions ranked by DFT": 3, "forms that DFT began to relax": 8}, "its_clusters_with_outer_waters": [{"hydrogen_bonds_given_to_the_outer_waters": 12, "hydrogen_bonds_taken_from_them": 2, "ωB97M-V_charge_on_them_e": 0.6, "B3LYP-D4_bonds_to_the_centre_Å": {"NH₃": [2.035, 2.043, 2.043], "H₂O": [2.09, 2.115, 2.116]}, "ωB97M-V_chemical_potential_less_that_with_no_outer_waters_kJ_per_mol": -37.7}]}, {"species": "NH₃", "spin": "singlet", "most_positive_proton": {"on": "N", "ωB97M-V_charge_e": 0.304, "B3LYP-D4_bond_length_Å": 1.023}, "ωB97M-V_most_negative_donor's_charge_e": -0.91, "ωB97M-V_levels_eV": {"highest filled": -10.225, "lowest empty": 1.528}, "ωB97M-V_dipole_D": 2.06, "ωB97M-V_SMD_solvation_energy_kJ_per_mol": -13.8, "CCSD_T1_diagnostic": 0.0081, "B3LYP-D4_zero_point_energy_kJ_per_mol": 88.7, "symmetry_number": 3, "searched": {"relaxations by the learned potential": 88, "constitutions ranked by DFT": 1, "forms that DFT began to relax": 1}, "its_clusters_with_outer_waters": [{"hydrogen_bonds_given_to_the_outer_waters": 0, "hydrogen_bonds_taken_from_them": 1, "ωB97M-V_charge_on_them_e": -0.11, "ωB97M-V_chemical_potential_less_that_with_no_outer_waters_kJ_per_mol": 13.4}, {"hydrogen_bonds_given_to_the_outer_waters": 0, "hydrogen_bonds_taken_from_them": 1, "ωB97M-V_charge_on_them_e": -0.12, "ωB97M-V_chemical_potential_less_that_with_no_outer_waters_kJ_per_mol": 7.4}, {"hydrogen_bonds_given_to_the_outer_waters": 1, "hydrogen_bonds_taken_from_them": 1, "ωB97M-V_charge_on_them_e": -0.1, "ωB97M-V_chemical_potential_less_that_with_no_outer_waters_kJ_per_mol": 12.0}]}, {"species": "[Rh(NH₃)₄(H₂O)₂]³⁺", "spin": "singlet", "spins_tried": ["singlet"], "coordination_number": 6, "shape": "octahedral", "opposite_each_other": ["H₂O and NH₃", "H₂O and NH₃", "NH₃ and NH₃"], "bonds_to_the_centre": [{"donor": "NH₃", "B3LYP-D4_lengths_Å": [2.037, 2.037, 2.079, 2.081], "ωB97M-V_bond_orders": [0.51, 0.51, 0.41, 0.41]}, {"donor": "H₂O", "B3LYP-D4_lengths_Å": [2.11, 2.111], "ωB97M-V_bond_orders": [0.27, 0.27]}], "ωB97M-V_charges_e": {"Rh": 1.24, "NH₃, on average": 0.34, "H₂O, on average": 0.2}, "most_positive_proton": {"on": "O", "ωB97M-V_charge_e": 0.447, "B3LYP-D4_bond_length_Å": 0.973}, "ωB97M-V_levels_eV": {"highest filled": -11.325, "lowest empty": 0.175}, "ωB97M-V_dipole_D": 0.65, "ωB97M-V_SMD_solvation_energy_kJ_per_mol": -1867.8, "CCSD_T1_diagnostic": 0.0166, "B3LYP-D4_zero_point_energy_kJ_per_mol": 556.2, "symmetry_number": 2, "searched": {"relaxations by the learned potential": 220, "constitutions ranked by DFT": 3, "forms that DFT began to relax": 9}, "B3LYP-D4_harmonic_wavenumbers_cm⁻¹": "44 49 74 87 113 177 193 198 203 216 219 240 250 260 267 403 407 460 483 513 519 602 662 738 749 778 802 810 833 837 842 860 868 1313 1317 1338 1352 1576 1579 1584 1585 1587 1591 1593 1597 1608 1614 3426 3428 3430 3433 3529 3530 3531 3531 3536 3537 3539 3540 3716 3717 3787 3789", "B3LYP-D4_atoms_Å": "Rh 0.000 0.000 0.000; N 1.670 -1.007 0.725; H 2.248 -0.386 1.301; H 2.279 -1.381 -0.011; H 1.403 -1.800 1.318; N -1.685 1.009 -0.682; H -2.537 0.511 -0.403; H -1.719 1.109 -1.702; H -1.750 1.955 -0.292; N -0.217 -1.353 -1.508; H -0.535 -0.921 -2.383; H -0.913 -2.064 -1.257; H 0.654 -1.849 -1.724; N 1.200 1.148 -1.179; H 2.057 0.661 -1.466; H 1.491 1.995 -0.678; H 0.733 1.453 -2.040; O 0.287 1.376 1.574; O -1.303 -1.158 1.189; H 0.026 1.027 2.445; H -0.169 2.232 1.487; H -1.541 -0.734 2.033; H -0.987 -2.049 1.422", "its_clusters_with_outer_waters": [{"hydrogen_bonds_given_to_the_outer_waters": 11, "hydrogen_bonds_taken_from_them": 1, "ωB97M-V_charge_on_them_e": 0.55, "B3LYP-D4_bonds_to_the_centre_Å": {"NH₃": [2.045, 2.046, 2.076, 2.085], "H₂O": [2.103, 2.105]}, "ωB97M-V_chemical_potential_less_that_with_no_outer_waters_kJ_per_mol": -31.0}], "the_first_cluster's_B3LYP-D4_atoms_Å": "Rh 0.000 0.000 0.000; N 1.641 -0.543 1.166; H 2.199 0.277 1.417; H 2.274 -1.209 0.717; H 1.332 -0.971 2.043; N -1.651 0.563 -1.125; H -2.442 -0.064 -0.956; H -1.441 0.550 -2.132; H -1.950 1.515 -0.883; N 0.363 -1.560 -1.272; H -0.175 -1.504 -2.141; H 0.122 -2.447 -0.813; H 1.364 -1.607 -1.527; N 1.147 1.222 -1.170; H 2.157 1.110 -1.009; H 0.927 2.211 -1.007; H 0.955 1.038 -2.164; O -0.297 1.567 1.374; O -1.269 -1.216 1.156; H -0.658 1.193 2.227; H -0.922 2.268 1.030; H -1.269 -0.889 2.094; H -0.966 -2.168 1.156; O -3.020 0.580 5.293; H -3.844 0.105 5.099; H -3.283 1.512 5.351; O -0.187 0.601 -3.766; H -0.320 1.268 -4.457; H -0.013 -0.221 -4.250; O 3.943 -3.349 0.410; H 4.772 -3.014 0.783; H 3.728 -2.733 -0.333; O 4.065 0.830 -0.703; H 4.717 1.346 -1.203; H 4.406 0.803 0.205; O 3.272 -1.631 -1.627; H 3.701 -1.848 -2.469; H 3.626 -0.747 -1.366; O -1.042 0.121 3.452; H -1.754 0.290 4.115; H -0.228 -0.142 3.946; O 1.301 -0.610 4.670; H 2.070 -0.214 4.229; H 1.472 -1.565 4.647; O -0.296 -3.643 0.832; H 0.531 -3.749 1.376; H -0.835 -4.430 1.000; O -1.684 3.402 0.082; H -0.862 3.884 -0.189; H -2.236 4.051 0.543; O 0.803 4.283 -0.558; H 1.080 5.178 -0.802; H 1.343 4.031 0.230; O 1.989 -3.806 2.245; H 2.016 -3.108 2.916; H 2.716 -3.586 1.608; O 2.047 3.057 1.570; H 2.093 3.529 2.415; H 1.251 2.483 1.640"}], "run_times": ["a search by a learned potential (OrbMol-v2, with a cheap continuum), with single points and forces by B3LYP-D4 in C-PCM water in PySCF (22 atoms): 199 s on 8 vCPUs (AMD EPYC).", "relaxation of the likeliest forms by B3LYP-D4 in C-PCM water, in PySCF, 2 runs (22 to 23 atoms): 662 to 830 s each on 8 vCPUs (AMD EPYC, Intel Xeon).", "a search by a learned potential (OrbMol-v2, with a cheap continuum), with single points by B3LYP-D4 in C-PCM water in PySCF, 2 runs (3 to 4 atoms): 18 to 19 s each on 8 vCPUs (AMD EPYC, Intel Xeon).", "relaxation of the likeliest forms by B3LYP-D4 in C-PCM water, in PySCF, 2 runs (3 to 4 atoms): 17 to 23 s each on 4 vCPUs (AMD EPYC).", "vibrations by B3LYP-D4 in C-PCM water, in PySCF, 2 runs (3 to 4 atoms): 5 to 7 s each on 4 vCPUs (AMD EPYC).", "def2-TZVPD single points in PySCF, in four functionals in SMD water, and in ωB97M-V also in C-PCM and a vacuum, 7 runs (3 to 23 atoms): 11 to 576 s each on 4 vCPUs (AMD EPYC).", "vibrations by B3LYP-D4 in C-PCM water, in PySCF, 2 runs (22 to 23 atoms): 378 to 568 s each on 16 vCPUs (AMD EPYC, Intel Xeon).", "a search of outer waters by a learned potential (OrbMol-v2, with a cheap continuum), 5 runs (40 to 59 atoms): 514 to 1,300 s each on 32 vCPUs (AMD EPYC).", "relaxation with outer waters by B3LYP-D4 in C-PCM water, in PySCF, 5 runs (40 to 59 atoms): 252 to 1,666 s each on 16 vCPUs (AMD EPYC).", "vibrations with outer waters by B3LYP-D4 in C-PCM water, in PySCF, 7 runs (40 to 59 atoms): 763 to 2,767 s each on 32 vCPUs (AMD EPYC, Intel Xeon).", "def2-TZVPD single points in PySCF, in three functionals in SMD water, 2 runs (58 to 59 atoms): 1,279 to 1,492 s each on 16 vCPUs (AMD EPYC).", "def2-TZVPD single points in PySCF, in three functionals in SMD water, 3 runs (40 atoms): 663 to 699 s each on 8 vCPUs (AMD EPYC).", "a search by a learned potential (OrbMol-v2, with a cheap continuum), with single points and forces by B3LYP-D4 in C-PCM water in PySCF (23 atoms): 179 s on 16 vCPUs (Intel Xeon)."]}